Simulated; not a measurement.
{"formula": "K2LiGaF6", "space_group": "Fm-3m", "property": "point defect", "of": {"defect": "interstitial H"}, "method": {"name": "HSE06 supercell at one k-point, with the atoms held where r²SCAN left them after a search in PBEsol, and corrected for its size", "program": "VASP 6.6.1, with our DFT code for the band gap and the permittivities, and pydefect 0.10.1 for the correction", "known_error": "Hydrogen's levels were 0.09 eV from measured ones on average in eight semiconductors, though in wide gaps it came out deep where a shallow state is also seen."}, "notes": ["Charges from +1 to −1 were calculated, in a supercell of 60 atoms whose images lie 9.7 Å apart. There, at one mean-value k-point, away from Γ, VASP relaxed nine defect structures with PBEsol, and then, with r²SCAN, the best at each charge that the defect held. A relaxation stops, often at its first step in the second functional, once it is predicted to gain under 4 meV more in the first or 8 meV in the second, and that gain is counted. One that runs out of steps may have up to 50 meV left. The size correction (after Kumagai and Oba) uses a static permittivity of 7.3.", "Only its likeliest places were calculated, so a lower one may have been missed. Only the nearest neighbours are listed, so longer bonds may be left out.", "The remaining notes are on the crystal's structure and ground state.", "The gap of a halide in r²SCAN is typically 25 to 35% too narrow, by our tests."], "caution": "Some of these results are doubtful; see the notes after them.", "structure": {"cell": {"a": 7.926}, "sites": [["K", "8c", 0.25, 0.25, 0.25], ["Li", "4a", 0, 0, 0], ["Ga", "4b", 0.5, 0.5, 0.5], ["F", "24e", 0.2604, 0, 0]], "relaxed_in": "r²SCAN", "starting_structure": "a calculated one from the Materials Project"}, "values": {"host_band_gap_eV": 9.03, "stable_charges": [1, -1], "transition_levels": [{"charges": "+1/-1", "above_valence_band_eV": 6.52, "below_conduction_band_eV": 2.51}]}, "ground_state": {"method": "r²SCAN", "program": "our DFT code", "energy_above_hull_meV_per_atom": 0, "magnetic_order": "none"}, "notes_on_the_results": {"notes": ["VASP then ran HSE06 on three of the defect's structures and on the perfect cell, with the atoms held. Those are the states that were stable in r²SCAN or might become so, and the hybrid hasn't tested any other charge. The valence-band top is the perfect cell's highest level, moved by r²SCAN's step from its k-point to the true top, and the gap of 9.0 eV is HSE06's by our DFT code.", "As the Fermi level rises through the gap, the defect's charge goes from +1 to −1. (+1/−1) lies 6.52 eV above the valence-band top and 2.51 eV below the conduction-band bottom. It takes more than one electron at once (negative U), and there the charge 0 lies 0.93 eV higher.", "Counting from the valence-band top, the study from r²SCAN's energies, in the same gap, has (+1/−1) at 6.43 eV.", "At a charge of +1, it has 2 F at 1.11 to 1.17 Å. At a charge of −1, it has 1 Ga at 1.54 Å and 2 K at 2.34 Å, and 2 F atoms have moved 0.7 Å away from it.", "HSE06 often makes so wide a gap too narrow, by a few tenths of an eV or, in the widest, by over 2 eV, so levels may lie further from one edge or both than is given, and one just inside the true gap may be missed."]}, "run_times": {"this_property": ["Our DFT code, r²SCAN single point (10 atoms, 4×4×4 k-mesh): 4 s on 4 vCPUs (Intel Xeon 6975P-C).", "Our DFT code, HSE06 single point (10 atoms, 4×4×4 k-mesh): 14 s on 16 vCPUs (Intel Xeon).", "Our DFT code, r²SCAN single point with band energies (10 atoms, 5×5×5 k-mesh, bands at 4 k-points): 8 s on 4 vCPUs (Intel Xeon).", "Our DFT code, r²SCAN DFPT Γ-point phonons, permittivity and Born charges with their ground state (10 atoms, 4×4×4 k-mesh, further k-points of its own for the field's response): 56 s on 4 vCPUs (Intel Xeon).", "pydefect, finite-size charge corrections, 11 runs: 2 to 3 s each on 4 vCPUs, summing to 28 s.", "Its runs, timed or not, include those on the perfect crystal, and the semilocal search for the defect's structures."]}}